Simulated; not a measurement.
{"formula": "Li2ZnBr4", "space_group": "Pnma", "property": "pair of antisites", "of": {"defect": "Li and Zn on each other's sites", "charge": 0}, "method": {"name": "r²SCAN supercell, relaxed in a fixed cell", "program": "dft", "known_error": "It wasn't checked against measurement; in our tests larger cells changed it by up to 0.52 eV, and may change it by more where the two atoms aren't neighbours or leave their sites."}, "notes": ["Two nearby atoms of unlike elements, from among Li and Zn, were exchanged in a supercell of 84 atoms that repeats every 10.2 Å, and all atoms were relaxed in the fixed cell.", "Only the neutral defect was calculated, though in a crystal with a gap a charged one may cost less.", "An element's sites are numbered in the order in which the structure lists them.", "The remaining notes are on the crystal's structure and ground state.", "The gap of a halide in r²SCAN is typically 25 to 35% too narrow, by our tests."], "values": {"energy_to_exchange_two_nearby_atoms_eV": 0.6}, "structure": {"cell": {"a": 13.609, "b": 7.878, "c": 6.465}, "sites": [["Li", "4a", 0, 0, 0], ["Li", "4c", 0.2335, 0.25, 0.5017], ["Zn", "4c", 0.4127, 0.25, 0.0909], ["Br", "4c", 0.0749, 0.25, 0.2505], ["Br", "4c", 0.4109, 0.25, 0.7228], ["Br", "8d", 0.1662, 0.5076, 0.7515]], "relaxed_in": "r²SCAN", "starting_structure": "a measured one from the Crystallography Open Database"}, "ground_state": {"method": "r²SCAN", "program": "dft", "energy_above_hull_meV_per_atom": 3, "magnetic_order": "none"}, "notes_on_the_results": {"notes": ["The cheapest pair is Li1–Zn (3.50 Å), whose exchange takes 0.60 eV.", "The mean distance to the atoms that were nearest to each site goes from 2.75 to 2.65 Å with Zn on Li1's site (6 Br, which end at 2.52 to 2.74 Å) and from 2.42 to 2.50 Å with Li on Zn's site (4 Br).", "The crystal's gap in r²SCAN is 4.52 eV, and the swap leaves no level deep in it, and no free electrons or holes. Its empty levels lie down to about 0.2 eV under the conduction band.", "A learned potential (PET-OMat) gave DFT its first guesses, and found no other low minimum by pushing the atoms around this pair, leaving aside any in which it goes back. Also relaxed: Li2–Zn (3.61 Å), 0.11 eV higher."]}, "run_times": {"this_property": ["The learned potential PET-OMat, relaxations of a supercell with an antisite pair (84 atoms, 2 defect positions): 53 s on 16 vCPUs (AMD EPYC).", "r²SCAN relaxation in a fixed cell, 3 runs (84 atoms, 4 k-points): from 31 s to 37 s (both of those: 5 steps) on 16 vCPUs (AMD EPYC), summing to 1.8 min.", "r²SCAN single point, 6 runs (84 atoms): from 26 s (4 k-points, spin-polarised) to 43 s (12 k-points) on 16 vCPUs (AMD EPYC), summing to 3.6 min.", "r²SCAN single point, 2 runs (28 atoms): 14 s (12 k-points) and 29 s (36 k-points) on 4 vCPUs (AMD EPYC).", "Together these used 1.7 vCPU-hours.", "Its runs, timed or not, include those on the perfect crystal."]}}